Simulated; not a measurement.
{"formula": "KTlO2", "space_group": "R-3m", "property": "surface energy and band edges", "of": {"face": "(1 0 -1 4)", "termination": "O, with KTl at 0.18 Å beneath it as cut"}, "method": {"name": "r²SCAN on a slab, with HSE06 for the band edges that are marked so", "program": "dft", "known_error": "In our tests on ten faces, ionisation energies were on average 0.4 eV off in HSE06 and 0.8 in r²SCAN, and up to 1.1 and 1.7 too low (MgO), and seven faces' affinities 0.3 and 0.4 eV off on average, and up to 0.9 and 1.2; the surface energy is untested."}, "notes": ["The band edges are the crystal's own, and leave out the face's states in the gap.", "The cut breaks 8.0 K–O (2.72 Å) and 8.0 Tl–O (2.32 Å) bonds per nm², for the two new faces together.", "The slab is bare and stoichiometric. A learned potential (PET-OMat) chose its cut and starting positions, from which r²SCAN relaxed it, with its middle held. A reconstruction may have been missed.", "The remaining notes are on the crystal's structure and ground state.", "The gap in r²SCAN is typically 20 to 30% too narrow, by our tests."], "structure": {"cell": {"a": 3.449, "c": 18.302}, "sites": [["K", "3a", 0, 0, 0], ["Tl", "3b", 0, 0, 0.5], ["O", "6c", 0, 0, 0.232]], "relaxed_in": "r²SCAN", "starting_structure": "a calculated one from the Materials Project", "slab": {"atoms": 32, "thickness_A": 20.0, "surface_cell": {"a": 3.45, "b": 7.29, "gamma": 90.0}}}, "values": {"surface_energy_J_per_m2": 0.44, "ionisation_energy_eV": 4.74, "electron_affinity_eV": 3.44, "ionisation_energy_hse06_eV": 5.31, "electron_affinity_hse06_eV": 3.23, "gap_at_face_eV": 1.13, "filled_surface_states_above_valence_top_eV": 0.18, "tensile_surface_stress_averaged_over_directions_N_per_m": 1.9, "outer_atoms_move_out_from_slab_middle_A": {"O": -0.03}}, "ground_state": {"method": "r²SCAN", "program": "dft", "energy_above_hull_meV_per_atom": 0, "magnetic_order": "none"}, "notes_on_the_results": {"notes": ["The values leave out spin–orbit coupling, which takes the crystal's gap from 1.30 to 1.25 eV, and can move both band edges."]}, "run_times": {"this_property": ["The learned potential PET-OMat, first guess at the structure, which DFT may not use (4 atoms): 8 s on 4 vCPUs (Intel Xeon).", "The learned potential PET-OMat, screening and relaxations of candidate slabs, 3 runs (at most 128 atoms): from 44 s (1 face) to 2.6 min (13 faces) on 16 vCPUs (AMD EPYC), summing to 4.2 min.", "r²SCAN relaxation in a fixed cell, 6 runs (cell with vacuum): from 8 s (24 atoms, 15 k-points, 4 steps) to 34 s (56 atoms, 9 k-points, 5 steps) on 16 vCPUs (Intel Xeon), summing to 2.5 min.", "r²SCAN single point, 8 runs: from 7 s (4 atoms, 180 k-points) to 40 s (40 atoms, 4 k-points, cell with vacuum) on 4 vCPUs (Intel Xeon), summing to 3.1 min.", "r²SCAN single point, 4 runs (12 k-points, cell with vacuum): from 17 s to 36 s (both of those: 40 atoms) on 16 vCPUs (Intel Xeon), summing to 1.7 min.", "r²SCAN single point with band energies, 3 runs (cell with vacuum): from 18 s (32 atoms, 18 k-points, bands at 28 k-points) to 56 s (60 atoms, 12 k-points, bands at 17 k-points) on 16 vCPUs (Intel Xeon), summing to 2.1 min.", "r²SCAN single point with band energies, 2 runs (4 atoms, bands at 1 k-point): 5 s (256 k-points) and 5 s (108 k-points) on 4 vCPUs (Intel Xeon).", "HSE06 single point (4 atoms, 256 k-points): 9 s on 16 vCPUs (AMD EPYC).", "HSE06 single point, 3 runs (cell with vacuum): from 36 s to 58 s (both of those: 40 atoms, 4 k-points) on 16 vCPUs (Intel Xeon), summing to 2.3 min.", "Together these used 3.7 vCPU-hours.", "These runs were for 3 cuts of its faces together."]}}